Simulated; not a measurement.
{"formula": "HfMnRuRh", "space_group": "F-43m", "property": "plasma frequency and Fermi velocity", "method": {"name": "r²SCAN", "program": "The DFT code and BoltzTraP2 26.3.1", "known_error": "In our tests on 28 metals, its plasma frequencies missed the measured ones by 13% in the median and were mostly too high, most of all in the magnets Fe and FeSn, at 1.7 and 2.6 times the measured."}, "notes": ["BoltzTraP2 interpolated the bands from 1909 irreducible k-points. The sums over the Fermi surface are at 300 K, without spin–orbit coupling, averaged over magnetic domains. The plasma frequency is Drude's, unscreened. All electrons are taken to have one mean free path λ, which isn't calculated. Correlations that make electrons heavier are left out.", "These are the figures of the magnetic order that is given, and can change much with that order.", "The remaining notes are on the crystal's structure and ground state.", "r²SCAN can give a metal moments that are too large, or that the real one lacks, and can choose the wrong order."], "caution": "The crystal's structure or ground state is in some doubt; see the notes after the results.", "values": {"plasma_frequency_eV": 2.84, "rms_fermi_velocity_1e5_m_per_s": 2.98, "resistivity_times_mean_free_path_1e-16_ohm_m2": 20.6}, "structure": {"cell": {"a": 6.284}, "sites": [["Hf", "4a", 0, 0, 0], ["Mn", "4b", 0.5, 0.5, 0.5], ["Ru", "4c", 0.25, 0.25, 0.25], ["Rh", "4d", 0.75, 0.75, 0.75]], "relaxed_in": "r²SCAN", "starting_structure": "a calculated one from the Alexandria database"}, "ground_state": {"method": "r²SCAN", "program": "dft", "energy_above_hull_meV_per_atom": 49, "magnetic_order": "antiferromagnetic"}, "notes_on_the_results": {"notes": ["On their own k-mesh, these sums have 0.54 states per eV and atom at the Fermi level.", "The remaining notes are on the crystal's structure and ground state.", "In its magnetic order, a distortion shifts atoms by up to 0.02 Å, which is averaged out in the structure that is given."]}, "run_times": {"this_property": ["r²SCAN single point with band energies, 14 runs (16 atoms, 1,024 k-points, spin-polarised): from 2.0 min to 9.4 min (both of those: bands at 320 k-points) on 16 vCPUs, summing to 62 min.", "BoltzTraP2, band interpolation and Boltzmann transport, 5 runs (16 atoms, 12 bands): from 4 s (48 irreducible k-points) to 21 s (1,909 irreducible k-points) on 4 vCPUs (AMD EPYC), summing to 42 s.", "Together these used 17 vCPU-hours."]}}